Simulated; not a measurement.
{"series": "Permittivity and gap: perovskite SrTiO₃ with 6 M for Sr and 6 Al for Ti in 8 formula units, with its cations in a quasi-random order, stress-free", "what_changes": "M", "about": "These values are gathered from the members' own records, and the series may have further members that aren't given here. A pair of members is compared in the methods that have both. The methods disagree on it if two put it in opposite orders, each by more than any stated margin, and it's otherwise too close to tell if one is within that margin. Signs are counted likewise. A percentage is null where the mean size is within the margin. Agreement between methods doesn't show that they're right.", "quantities": [{"quantity": "1000 over the mean static permittivity", "methods_and_checks": ["DFT in VASP at 0 K, in small ordered cells, from structures that the learned potential PET-MAD proposed. Each functional has its own relaxations. A ferroelectric cell's permittivity is that of one frozen domain. So a dopant or strain that makes it more polar can lower it here, and yet raise it at room temperature, by bringing the Curie point nearer. No such permittivity has a check against measurements. Of the checks against measurements that bear on such cells, r²SCAN+rVV10 passed 2 and missed 1, as the members' records say. It missed the check of changes with doping and alloying. A doped cell is one arrangement in one shape of cell, either of which can decide the sign of a change. Undoped SrTiO₃ is slightly ferroelectric here in r²SCAN+rVV10 and PBEsol, but not in the LDA, so a change that undoes this can raise its permittivity. The real crystal isn't polar even when cold, because of its ions' quantum motion, which is left out here."], "members": [{"member": "La", "note": "As the cell repeats, its remaining Sr and Ti atoms form endless rows of sites under 4 Å apart.", "r²SCAN+rVV10": 32.8, "PBEsol": 30.9, "LDA": 33.8}, {"member": "Nd", "note": "As the cell repeats, its remaining Sr and Ti atoms form endless rows of sites under 4 Å apart.", "r²SCAN+rVV10": 35.3, "PBEsol": 31.4, "LDA": 35.9}, {"member": "Y", "note": "As the cell repeats, its remaining Sr and Ti atoms form endless rows of sites under 4 Å apart. By formal charges, its ions' shifts give a polarisation in µC/cm² of 1.4 in r²SCAN+rVV10, 1.1 in PBEsol and 1.1 in the LDA.", "r²SCAN+rVV10": 42.9, "PBEsol": 41.6, "LDA": 45.2}], "agreement": {"margin": 0.5, "all methods": {"on_each_member's_sign": {"agree": 3, "disagree": 0}, "on_each_pair's_order": {"agree": 2, "disagree": 0, "too_close_to_tell": 1}}, "PBEsol against r²SCAN+rVV10": {"on_each_member's_sign": {"agree": 3, "disagree": 0}, "on_each_pair's_order": {"agree": 2, "disagree": 0, "too_close_to_tell": 1}, "mean_difference": -2.37, "mean_absolute_difference_as_percent_of_the_mean_size": 6.4, "mean_absolute_difference_in_changes_between_members_as_percent_of_their_mean_size": 25.7}, "LDA against r²SCAN+rVV10": {"on_each_member's_sign": {"agree": 3, "disagree": 0}, "on_each_pair's_order": {"agree": 3, "disagree": 0}, "mean_difference": 1.3, "mean_absolute_difference_as_percent_of_the_mean_size": 3.5, "mean_absolute_difference_in_changes_between_members_as_percent_of_their_mean_size": 16.8}}}, {"quantity": "the permittivity between fields of ±1 MV/cm along the most polarisable axis", "methods_and_checks": ["DFT in VASP at 0 K, in small ordered cells, from structures that the learned potential PET-MAD proposed. Each functional has its own relaxations. For such cells it has no check against measurements. A doped cell is one arrangement in one shape of cell, either of which can decide the sign of a change."], "members": [{"member": "La", "note": "As the cell repeats, its remaining Sr and Ti atoms form endless rows of sites under 4 Å apart.", "r²SCAN+rVV10": 34.4, "PBEsol": 37.0, "LDA": 33.3}, {"member": "Nd", "note": "As the cell repeats, its remaining Sr and Ti atoms form endless rows of sites under 4 Å apart.", "r²SCAN+rVV10": 31.2, "PBEsol": 33.0, "LDA": 29.8}, {"member": "Y", "note": "As the cell repeats, its remaining Sr and Ti atoms form endless rows of sites under 4 Å apart.", "r²SCAN+rVV10": 26.0, "PBEsol": 27.1, "LDA": 24.5}], "agreement": {"margin": 1.0, "all methods": {"on_each_member's_sign": {"agree": 3, "disagree": 0}, "on_each_pair's_order": {"agree": 3, "disagree": 0}}, "PBEsol against r²SCAN+rVV10": {"on_each_member's_sign": {"agree": 3, "disagree": 0}, "on_each_pair's_order": {"agree": 3, "disagree": 0}, "mean_difference": 1.83, "mean_absolute_difference_as_percent_of_the_mean_size": 6.0, "mean_absolute_difference_in_changes_between_members_as_percent_of_their_mean_size": 17.9}, "LDA against r²SCAN+rVV10": {"on_each_member's_sign": {"agree": 3, "disagree": 0}, "on_each_pair's_order": {"agree": 3, "disagree": 0}, "mean_difference": -1.33, "mean_absolute_difference_as_percent_of_the_mean_size": 4.4, "mean_absolute_difference_in_changes_between_members_as_percent_of_their_mean_size": 4.8}}}, {"quantity": "the gap, in eV", "methods_and_checks": ["DFT in VASP at 0 K, in small ordered cells, from structures that the learned potential PET-MAD proposed. Each functional has its own relaxations, but for the hybrids and any G₀W₀, which are on the r²SCAN+rVV10 structures. Of the checks against measurements that bear on such cells, HSE06 passed 1 and missed none, as the members' records say. A doped cell is one arrangement in one shape of cell, either of which can decide the sign of a change."], "members": [{"member": "La", "note": "As the cell repeats, its remaining Sr and Ti atoms form endless rows of sites under 4 Å apart.", "r²SCAN+rVV10": 3.09, "PBEsol": 2.78, "LDA": 2.79, "HSE06": 4.3, "dielectric-dependent hybrid": 4.58}, {"member": "Nd", "note": "As the cell repeats, its remaining Sr and Ti atoms form endless rows of sites under 4 Å apart.", "r²SCAN+rVV10": 3.24, "PBEsol": 2.92, "LDA": 2.93, "HSE06": 4.46, "dielectric-dependent hybrid": 4.78}, {"member": "Y", "note": "As the cell repeats, its remaining Sr and Ti atoms form endless rows of sites under 4 Å apart.", "r²SCAN+rVV10": 3.28, "PBEsol": 2.94, "LDA": 2.95, "HSE06": 4.53, "dielectric-dependent hybrid": 4.96}], "agreement": {"margin": 0.02, "all methods": {"on_each_member's_sign": {"agree": 3, "disagree": 0}, "on_each_pair's_order": {"agree": 2, "disagree": 0, "too_close_to_tell": 1}}, "PBEsol against r²SCAN+rVV10": {"on_each_member's_sign": {"agree": 3, "disagree": 0}, "on_each_pair's_order": {"agree": 2, "disagree": 0, "too_close_to_tell": 1}, "mean_difference": -0.323, "mean_absolute_difference_as_percent_of_the_mean_size": 10.1, "mean_absolute_difference_in_changes_between_members_as_percent_of_their_mean_size": 15.8}, "LDA against r²SCAN+rVV10": {"on_each_member's_sign": {"agree": 3, "disagree": 0}, "on_each_pair's_order": {"agree": 2, "disagree": 0, "too_close_to_tell": 1}, "mean_difference": -0.313, "mean_absolute_difference_as_percent_of_the_mean_size": 9.8, "mean_absolute_difference_in_changes_between_members_as_percent_of_their_mean_size": 15.8}, "HSE06 against r²SCAN+rVV10": {"on_each_member's_sign": {"agree": 3, "disagree": 0}, "on_each_pair's_order": {"agree": 3, "disagree": 0}, "mean_difference": 1.23, "mean_absolute_difference_as_percent_of_the_mean_size": 38.3, "mean_absolute_difference_in_changes_between_members_as_percent_of_their_mean_size": 21.1}, "dielectric-dependent hybrid against r²SCAN+rVV10": {"on_each_member's_sign": {"agree": 3, "disagree": 0}, "on_each_pair's_order": {"agree": 3, "disagree": 0}, "mean_difference": 1.57, "mean_absolute_difference_as_percent_of_the_mean_size": 49.0, "mean_absolute_difference_in_changes_between_members_as_percent_of_their_mean_size": 100.0}}}]}